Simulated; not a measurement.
{"series": "Guests making the same hops into vacancies of amorphous W₆₄B₂₀N₁₆, in which only the guest changes", "guest": "Ge", "host": "amorphous W₆₄B₂₀N₁₆", "what": "One Ge atom on a site of W, hopping into a vacancy of that site's element beside it. A real glass needn't diffuse by vacancies, which can close up, above all when it's warm.", "method": "Plane-wave PAW DFT in our DFT code, in neutral cells at the host's own lattice, with a Gaussian smearing of 0.1 eV and no vibrational terms. r²SCAN relaxed the atoms to about 0.025 eV/Å, and ran climbing-image elastic bands to 0.06, at the one k-point (¼, ¼, ¼) and without the program's default test that a top has only one unstable direction. Its energies are single points with a search for lower electronic states, on a shifted 2×2×2 mesh, with a smooth cutoff centred on 510 eV, and are extrapolated to no smearing. PBEsol and RPBE have the same structures, scaled to the host's volume in that functional, with no relaxation or search of their own, so a very low barrier can come out negative. They start from r²SCAN's state, or for a foreign guest from V to Ni afresh, with a moment on it.", "search": "The learned potential PET-MAD-S 1.6 tried 24 random vacancies, each with up to three of its nearest like atoms. 24 stayed open at both ends of a hop with a barrier, and each took its easiest such hop. r²SCAN ran 12 of them for the host's own atom, and these are among those that it confirmed. So they aren't a fair sample of all its sites, and probably favour that atom over a guest. A guest starts from that atom's band. The potential also relaxed three bowed paths for it, and r²SCAN ran the lowest that went another way, if that was about as low. Other neighbours' hops, and the vacancy's way back round the guest, weren't tried.", "definitions": "The substitution energy is that of exchanging a host atom for the guest, with both elements as reservoirs. It and the binding count from any lower state to which the host relaxed once its atom was put back (host_settled_by_eV). A vacancy's formation energy is against its own element too. The binding is positive where the guest makes the vacancy cheaper to form. The barrier is the path's top over its start. The activation over the host's own atom is the guest's barrier, less that atom's on the same hop and less the binding. An element's reference is its crystal, relaxed in each functional: diamond-type Ge; body-centred cubic W. A rate is (kT/h) exp(−barrier/kT), with that prefactor assumed, for a guest that is already at the start. It ignores the hop back, and so is no rate of diffusion. Neighbours lie within 0.45 Å of the sum of the two covalent radii. Charges and volumes are Bader's, and are null where the program warned of unstable basins at or beside the guest, and for Be, whose charges proved erratic. Moments are Hirshfeld's, and in a host that is otherwise no magnet a small one on the cell alone may be an artefact. atoms_near lists those within 3.6 Å of the guest, by their x, y and z from it in Å. band is at the one k-point, and gives each image's distance of the guest from its start in Å, and its energy in eV. Of the other bands, an unfinished one was usually stopped as too high, so its top is no saddle, and one to no well ends under 0.05 eV below its top. band's_warnings are the program's own codes. estimated_change_at_a_relaxed_volume_eV comes from the pressures and the bulk modulus, and isn't included in any value.", "lab_check": "This sort of host hasn't been checked. In metallic glasses, changes between guests in the main method's mean activation over the host's own atom missed those in measured activation energies of diffusion by 105% of their size.", "known_errors": "Sites differ, and one guest's barriers in one host scatter by a median 60% of their mean. A missed path leaves a barrier too high. Twice as many bowed paths from another seed moved 48 barriers by a mean of 0.000 eV (0.0% of their mean size). Going from the one k-point to the mesh moved 1309 barriers of voids and vacancies by a mean of 0.05 eV (5% of their mean size), and a 3×3×3 mesh then moved 16 voids' barriers by a mean of 0.02 eV (1% of their mean size). VASP's r²SCAN, on the same structures, differed from 23 barriers by a mean of 0.005 eV (0.5% of their mean size). The test of a top's order left 13 voids' barriers unchanged, 12 of them in metallic glasses. Three more, in trial cells of nitrides, gave no comparison, as the repeat found a lower start. No larger cell was tried.", "the_host": {"cells": "3 periodic cells with no surface, chosen from four or five for a low energy and no strong Bragg peak, though so small a cell can be partly ordered or demixed. Learned potentials quenched them from the melt (NEP89, under 1 GPa, at about 10 and 200 K/ps; PET-MAD-S 1.6 at about 400 K/ps), with springs to keep hot anions from pairing. The learned PET-MAD-S 1.6 annealed each briefly and kept whichever of 630 or more local disturbances, swaps of unlike atoms among them, lowered it, and r²SCAN relaxed it to about zero stress. Such a glass can still settle further, and a deposited film can be more porous, less pure or crystalline.", "atoms_in_a_cell": {"B": 22, "N": 18, "W": 70}, "in_r²SCAN_without_spin": {"density_g_cm3": 16.06, "one_cell's_rough_bulk_modulus_GPa": 290, "states_at_the_Fermi_level_per_eV_and_atom": 0.43, "mean_Bader_charges_e": {"B": -0.95, "N": -1.54, "W": 0.7}}}, "over_the_hops": {"on_W_sites": {"substitution_energy_eV": {"count": 4, "mean": {"r²SCAN": 1.36, "PBEsol": 1.14, "RPBE": 1.26}, "r²SCAN's_range": [0.11, 2.23], "r²SCAN's_standard_error": 0.45, "methods'_agreement_beyond_0.05_eV": {"on_each_member's_sign": {"agree": 4, "disagree": 0}, "on_each_pair's_order": {"agree": 6, "disagree": 0}}}, "binding_to_the_vacancy_eV": {"count": 2, "mean": {"r²SCAN": 0.31, "PBEsol": 0.28, "RPBE": 0.35}, "r²SCAN's_range": [0.22, 0.39], "r²SCAN's_standard_error": 0.09, "methods'_agreement_beyond_0.05_eV": {"on_each_member's_sign": {"agree": 2, "disagree": 0}, "on_each_pair's_order": {"agree": 1, "disagree": 0}}}, "barrier_eV": {"count": 2, "mean": {"r²SCAN": 0.32, "PBEsol": 0.22, "RPBE": 0.26}, "r²SCAN's_range": [0.24, 0.4], "r²SCAN's_standard_error": 0.08, "methods'_agreement_beyond_0.05_eV": {"on_each_member's_sign": {"agree": 2, "disagree": 0}, "on_each_pair's_order": {"agree": 1, "disagree": 0}}}, "activation_over_the_host's_own_atom_eV": {"count": 2, "mean": {"r²SCAN": -0.88, "PBEsol": -0.79, "RPBE": -0.8}, "r²SCAN's_range": [-1.0, -0.75], "r²SCAN's_standard_error": 0.12, "methods'_agreement_beyond_0.05_eV": {"on_each_member's_sign": {"agree": 2, "disagree": 0}, "on_each_pair's_order": {"agree": 0, "disagree": 1}}}}}, "hops": [{"hop": 1, "cell": 2, "between_sites_of": "W", "barrier_eV": {"r²SCAN": 0.4, "PBEsol": 0.29, "RPBE": 0.33}, "end_over_start_eV": {"r²SCAN": 0.2, "PBEsol": 0.12, "RPBE": 0.18}, "substitution_energy_eV": {"r²SCAN": 1.37, "PBEsol": 1.1, "RPBE": 1.25}, "binding_to_the_vacancy_eV": {"r²SCAN": 0.39, "PBEsol": 0.34, "RPBE": 0.44}, "activation_over_the_host's_own_atom_eV": {"r²SCAN": -1.0, "PBEsol": -0.76, "RPBE": -0.88}, "barrier_of_the_host's_own_atom_eV": {"r²SCAN": 1.01, "PBEsol": 0.71, "RPBE": 0.78}, "vacancy's_formation_energy_with_no_guest_eV": {"r²SCAN": 1.49, "PBEsol": 1.82, "RPBE": 1.51}, "log10_of_the_hop's_rate_per_s": {"100 °C": {"r²SCAN": 7.5, "PBEsol": 8.9, "RPBE": 8.4, "spread": 1.4}, "400 °C": {"r²SCAN": 10.1, "PBEsol": 11.0, "RPBE": 10.7, "spread": 0.9}}, "in_r²SCAN": {"with_no_vacancy": {"distance_from_the_site_Å": 0.1, "neighbours": {"B": {"count": 2, "shortest_Å": 2.21, "mean_Å": 2.27}, "N": {"count": 1, "shortest_Å": 2.28, "mean_Å": 2.28}, "W": {"count": 8, "shortest_Å": 2.53, "mean_Å": 2.82}}, "charge_e": 0.13, "volume_Å³": 13.5, "moment_μB": 0.0}, "at_the_start": {"neighbours": {"B": {"count": 2, "shortest_Å": 2.25, "mean_Å": 2.25}, "W": {"count": 7, "shortest_Å": 2.63, "mean_Å": 2.87}}, "charge_e": 0.06, "volume_Å³": 15.5, "moment_μB": 0.0, "atoms_near": "B -1.72 0.12 1.44; B -0.17 2.12 -0.75; W -0.47 2.18 1.40; W 1.20 -0.43 -2.40; W 0.26 -0.11 2.75; N -0.99 -0.74 -2.48; W -1.20 -2.27 1.04; N 2.44 -1.12 -0.80; W 1.88 -1.84 1.18; N 0.54 -2.87 0.00; W -2.53 1.86 -0.10; W -2.42 -1.68 -1.26; W -0.83 1.45 -2.82; B 2.54 0.07 2.09; B 2.63 1.94 -1.30"}, "at_the_top": {"neighbours": {"B": {"count": 1, "shortest_Å": 2.18, "mean_Å": 2.18}, "W": {"count": 4, "shortest_Å": 2.54, "mean_Å": 2.68}}, "charge_e": 0.17, "volume_Å³": 15.4, "moment_μB": 0.0, "atoms_near": "B -0.86 1.83 -0.81; W -1.08 1.84 1.37; W 0.67 -0.77 -2.43; B -2.26 -0.24 1.35; N 2.01 -1.54 -0.84; W -0.36 -0.48 2.67; W 1.32 -2.21 1.15; B 1.93 -0.31 2.10; B 2.03 1.56 -1.37; N -1.54 -1.13 -2.41; N -0.05 -3.12 -0.10; W 0.98 3.19 -0.08; W -1.42 1.03 -2.85; W -1.74 -2.69 1.01; W 1.26 1.98 2.42; W -3.13 1.50 -0.16; B -0.37 2.87 -2.08"}, "moving_most_across_the_top": "the guest", "at_the_end": {"neighbours": {"B": {"count": 2, "shortest_Å": 2.21, "mean_Å": 2.29}, "W": {"count": 8, "shortest_Å": 2.56, "mean_Å": 2.89}}, "charge_e": 0.11, "volume_Å³": 15.0, "moment_μB": 0.0}, "jump_Å": 1.39, "neighbours_left_behind": 4, "other_atoms_that_moved_over_1_Å": [], "band": [[0.0, 0.0], [0.0, 0.09], [0.0, 0.1], [0.4, 0.25], [0.7, 0.31], [0.9, 0.27], [1.4, 0.14]], "moved_with_spin": false, "rise_in_the_cell's_pressure_from_start_to_top_GPa": -0.36, "estimated_change_at_a_relaxed_volume_eV": {"barrier": -0.01}}}, {"hop": 2, "cell": 2, "between_sites_of": "W", "no_barrier": "The guest hardly rests at its start, as its path rises by under 0.05 eV, on the band or in the single points.", "no_binding": "The pair falls from its start with hardly any barrier, so that is no resting place.", "substitution_energy_eV": {"r²SCAN": 1.73, "PBEsol": 1.51, "RPBE": 1.6}, "barrier_of_the_host's_own_atom_eV": {"r²SCAN": 1.18, "PBEsol": 1.02, "RPBE": 1.04}, "vacancy's_formation_energy_with_no_guest_eV": {"r²SCAN": 1.67, "PBEsol": 1.92, "RPBE": 1.61}, "in_r²SCAN": {"with_no_vacancy": {"distance_from_the_site_Å": 0.1, "neighbours": {"B": {"count": 1, "shortest_Å": 2.32, "mean_Å": 2.32}, "W": {"count": 10, "shortest_Å": 2.57, "mean_Å": 2.85}}, "charge_e": 0.04, "volume_Å³": 13.1, "moment_μB": 0.0}, "at_the_start": {"neighbours": {"B": {"count": 1, "shortest_Å": 2.44, "mean_Å": 2.44}, "N": {"count": 1, "shortest_Å": 2.22, "mean_Å": 2.22}, "W": {"count": 8, "shortest_Å": 2.6, "mean_Å": 2.84}}, "charge_e": 0.17, "volume_Å³": 14.8, "moment_μB": 0.0, "atoms_near": "N 1.72 -0.72 -1.21; B -2.41 -0.35 0.13; W -1.43 0.96 1.95; B -0.69 2.55 0.36; B -0.02 -2.66 0.15; W 0.34 2.16 -1.56; W -1.60 0.23 -2.28; W -1.48 -1.71 1.68; W 0.43 -1.80 -2.23; W 1.22 2.17 1.51; W 2.90 0.40 0.02; W -1.86 -2.23 -1.06; B 0.46 0.83 2.99; W -2.71 1.85 -0.39; W 2.42 -2.48 -0.45"}}}, {"hop": 3, "cell": 3, "between_sites_of": "W", "barrier_eV": {"r²SCAN": 0.24, "PBEsol": 0.14, "RPBE": 0.18}, "end_over_start_eV": {"r²SCAN": -0.4, "PBEsol": -0.59, "RPBE": -0.47}, "substitution_energy_eV": {"r²SCAN": 0.11, "PBEsol": 0.09, "RPBE": 0.09}, "binding_to_the_vacancy_eV": {"r²SCAN": 0.22, "PBEsol": 0.22, "RPBE": 0.27}, "activation_over_the_host's_own_atom_eV": {"r²SCAN": -0.75, "PBEsol": -0.82, "RPBE": -0.73}, "barrier_of_the_host's_own_atom_eV": {"r²SCAN": 0.77, "PBEsol": 0.74, "RPBE": 0.65}, "vacancy's_formation_energy_with_no_guest_eV": {"r²SCAN": 1.85, "PBEsol": 2.05, "RPBE": 1.83}, "log10_of_the_hop's_rate_per_s": {"100 °C": {"r²SCAN": 9.7, "PBEsol": 11.0, "RPBE": 10.4, "spread": 1.3}, "400 °C": {"r²SCAN": 11.4, "PBEsol": 12.1, "RPBE": 11.8, "spread": 0.7}}, "in_r²SCAN": {"with_no_vacancy": {"distance_from_the_site_Å": 0.9, "neighbours": {"W": {"count": 8, "shortest_Å": 2.54, "mean_Å": 2.67}}, "charge_e": -0.41, "volume_Å³": 15.4, "moment_μB": 0.0}, "at_the_start": {"neighbours": {"W": {"count": 7, "shortest_Å": 2.57, "mean_Å": 2.71}}, "charge_e": -0.33, "volume_Å³": 17.3, "moment_μB": 0.0, "atoms_near": "W -0.30 -1.60 1.99; W -0.36 -2.48 -0.65; W -0.56 1.06 2.32; W 0.57 2.58 0.34; W 2.06 -1.72 0.12; N -0.94 1.90 -1.68; W 2.63 0.90 -0.59; N 1.52 0.81 -2.36; W -2.10 2.15 -0.11; N 2.95 -0.16 1.28; B 1.29 -2.11 -2.13; B 1.06 -0.11 3.30"}, "at_the_top": {"neighbours": {"W": {"count": 8, "shortest_Å": 2.5, "mean_Å": 2.85}}, "charge_e": -0.27, "volume_Å³": 17.7, "moment_μB": 0.0, "atoms_near": "W 0.36 -2.40 -0.60; W 0.41 -1.48 2.04; W 0.13 1.19 2.29; N -0.13 2.10 -1.58; W -1.45 2.30 -0.06; W 1.20 2.70 0.27; W -2.09 -1.70 -1.56; W 2.73 -1.57 0.14; W -1.58 0.89 -2.64; N 2.24 0.93 -2.32; B 1.98 -1.98 -2.10; W 3.38 1.06 -0.55"}, "moving_most_across_the_top": "the guest", "at_the_end": {"neighbours": {"W": {"count": 9, "shortest_Å": 2.59, "mean_Å": 2.8}}, "charge_e": -0.33, "volume_Å³": 16.6, "moment_μB": 0.0}, "jump_Å": 1.83, "neighbours_left_behind": 3, "other_atoms_that_moved_over_1_Å": [], "band": [[0.0, 0.0], [0.3, 0.09], [0.7, 0.22], [1.0, 0.14], [1.2, 0.0], [1.5, -0.19], [1.7, -0.29], [1.8, -0.33]], "moved_with_spin": false, "rise_in_the_cell's_pressure_from_start_to_top_GPa": -0.32, "estimated_change_at_a_relaxed_volume_eV": {"barrier": -0.01}}}, {"hop": 4, "cell": 3, "between_sites_of": "W", "no_barrier": "The guest hardly rests at its start, as its path rises by under 0.05 eV, on the band or in the single points.", "no_binding": "The guest's places with and without the vacancy are 1.2 Å apart, so the difference between two sites might count as binding.", "substitution_energy_eV": {"r²SCAN": 2.23, "PBEsol": 1.85, "RPBE": 2.11}, "barrier_of_the_host's_own_atom_eV": {"r²SCAN": 0.58, "PBEsol": 0.49, "RPBE": 0.55}, "vacancy's_formation_energy_with_no_guest_eV": {"r²SCAN": 2.36, "PBEsol": 2.52, "RPBE": 2.25}, "in_r²SCAN": {"with_no_vacancy": {"distance_from_the_site_Å": 0.1, "neighbours": {"B": {"count": 4, "shortest_Å": 2.11, "mean_Å": 2.23}, "W": {"count": 8, "shortest_Å": 2.57, "mean_Å": 2.88}}, "charge_e": 0.09, "volume_Å³": 12.8, "moment_μB": 0.0}, "at_the_start": {"neighbours": {"B": {"count": 3, "shortest_Å": 2.07, "mean_Å": 2.31}, "W": {"count": 6, "shortest_Å": 2.59, "mean_Å": 2.84}}, "charge_e": 0.08, "volume_Å³": 15.0, "moment_μB": 0.0, "atoms_near": "B -1.49 -1.31 -0.60; B 0.46 -0.35 2.31; B 1.02 2.26 -0.14; W -1.00 2.21 0.90; W 2.45 0.33 -0.80; B 2.15 -0.91 1.42; W 0.69 -1.86 -1.95; W -1.28 -1.99 1.84; W 2.08 1.48 1.61; N -2.57 0.95 1.29; W -2.87 0.73 -0.70; B 0.38 -3.17 0.73; W -0.48 3.07 -1.52"}}}], "run_times": ["r²SCAN relaxations and elastic bands in our DFT code, for a hop into a vacancy, 4 runs (109 atoms): 33 to 39 s each on one H200.", "searches for lower electronic states, and single points in r²SCAN, PBEsol and RPBE, in our DFT code, 7 runs (109 to 110 atoms): 34 to 102 s each on one H200.", "a search for paths on the learned potential PET-MAD-S 1.6, 4 runs (109 atoms): 73 to 629 s each on 4 vCPUs (AMD EPYC).", "r²SCAN relaxations and elastic bands in our DFT code, for a hop into a vacancy, 4 runs (109 atoms): 31 to 46 s each on one H100.", "searches for lower electronic states, and single points in r²SCAN, PBEsol and RPBE, in our DFT code, 8 runs (109 to 110 atoms): 30 to 85 s each on one H100.", "r²SCAN relaxations in our DFT code, of a guest on the host's site, 4 runs (110 atoms): 147 to 236 s each on 8 vCPUs (AMD EPYC 9755).", "r²SCAN relaxation of an element's crystal in our DFT code, 2 runs (1 to 2 atoms): 7 to 9 s each on 8 vCPUs (AMD EPYC).", "PBEsol relaxation of an element's crystal in our DFT code, 2 runs (1 to 2 atoms): 6 to 7 s each on 8 vCPUs (AMD EPYC).", "RPBE relaxation of an element's crystal in our DFT code, 2 runs (1 to 2 atoms): 7 to 8 s each on 8 vCPUs (AMD EPYC)."]}